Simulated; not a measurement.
{"material": "amorphous Hf₈₉Ta₁₁ oxide", "family": "amorphous high-κ oxides", "design": {"base": "Hf", "second": "Ta", "second_percent": 11, "third": null, "third_percent": 0, "fourth": null, "fourth_percent": 0, "nitrogen": 0}, "nominal_atomic_percent": {"Hf": 29.13, "O": 67.27, "Ta": 3.6}, "method": "One cell of this glass, which learned potentials quenched from the melt and DFT then relaxed. One cell's values scatter about the glass's. Springs kept the hot anions from pairing. So fast a quench leaves more disorder than a real glass has, and the composition may really crystallise or unmix. VASP then calculated the cells in r²SCAN+rVV10 at one k-point, without spin. A cell counts as relaxed if no force is over 0.15 eV/Å. A learned potential proposes how the ions follow a strain or a field, and directions in which it slides are pinned. That can leave one cell's modulus a fifth too high. The moduli are Voigt's averages, an upper bound. Neighbours are counted within 1.32 times the cation's usual distance to its three nearest anions, and their means are over the cations. The mean bond length averages each kind of bond's median. The formation energy is from the elements' crystals and molecules, whose runs had their own cutoff and k-meshes, with no correction. The electrons' responses are plain r²SCAN's. The spectrum is of independent electrons on a finer mesh, with the empty bands raised by HSE06's shift. Tauc's line is fitted where α is 30,000 to 200,000 per cm, and no gap is given where it ends well below the cells' lowest transitions. The index is at 633 nm, from ε∞ in a finite field, with that spectrum's dispersion.", "check_against_measurements": {"summary": "Against measurements on dense films and bulk glasses of oxides and oxynitrides, this method's mean error, and its root-mean-square error in a change, were: density 1% low and 5% (45 cases); Young's modulus 18% low and 21% (29 cases); index 1% high and 3% (34 cases); dielectric constant κ 3% low and 37% (76 cases); Tauc gap 13% low and 23% (31 cases, and 1 with no value). Over amorphous materials of all sorts, they were 1% high and 2% for 50 bond lengths, and 1% high and 13% for 53 coordination numbers. No formation energy or thermal conductivity was compared.", "properties": {"density": {"bar": "met", "least_change_taken_as_resolved": "12%"}, "Young's modulus": {"bar": "missed, with an error in a change of 21% (23% among films), against a bar of 11% and 64% for predicting no change", "least_change_taken_as_resolved": "26%"}, "refractive index": {"bar": "missed, with an error in a change of 4.1% among films, against a bar of 3.5% and 19% for predicting no change", "least_change_taken_as_resolved": "7%"}, "dielectric constant κ": {"bar": "missed, with an error in a change of 37% (45% among films), against a bar of 15% and 90% for predicting no change", "least_change_taken_as_resolved": "57%"}, "Tauc gap": {"bar": "missed, with an error in a change of 23%, against a bar of 9% and 39% for predicting no change", "least_change_taken_as_resolved": "26%"}, "mean bond length": {"bar": "missed, with an error in a change of 2.7% among films, against a bar of 2% and 22% for predicting no change", "least_change_taken_as_resolved": "4%"}, "mean coordination number": {"bar": "missed, with an error in a change of 13% (15% among films), against a bar of 10% and 69% for predicting no change", "least_change_taken_as_resolved": "17%"}}}, "atoms_in_the_cell": {"Hf": 29, "O": 68, "Ta": 4}, "density_g_per_cm3": 9.121, "youngs_modulus_gpa": 141.799, "mean_coordination": 6.273, "mean_bond_length_angstrom": 2.096, "formation_energy_ev_per_atom": -3.627, "static_dielectric_constant": 18.991, "refractive_index": 2.092, "tauc_gap_ev": 4.937, "bulk_modulus_gpa": 130.163, "shear_modulus_gpa": 53.776, "electronic_dielectric_constant": 4.239, "hse06_gap_between_levels_at_gamma_ev": 4.517, "failures": [], "structure_from_the_learned_potential": {"cubic_cell_side_angstrom": 10.853, "positions_angstrom": {"Hf": [[2.656, 8.564, 2.863], [8.117, 4.498, 2.373], [1.325, 7.991, 5.788], [6.455, 2.884, 8.2], [8.923, 5.795, 5.321], [2.87, 5.792, 0.382], [4.52, 1.415, 3.691], [8.493, 3.213, 10.56], [3.642, 2.236, 6.728], [8.483, 9.394, 6.259], [1.59, 2.386, 9.945], [7.833, 8.047, 2.8], [4.418, 7.625, 8.908], [7.438, 9.251, 10.639], [10.53, 9.623, 1.184], [9.286, 2.489, 5.837], [0.396, 6.097, 2.995], [1.688, 9.192, 9.402], [4.793, 3.308, 0.791], [5.149, 6.403, 2.904], [0.759, 5.003, 7.471], [6.687, 6.022, 10.265], [10.042, 6.677, 10.455], [4.611, 0.569, 9.375], [0.737, 2.781, 2.866], [6.209, 7.056, 6.315], [4.657, 9.56, 5.241], [6.212, 3.817, 5.107], [7.199, 0.778, 2.572]], "O": [[3.593, 10.476, 2.707], [3.8, 0.642, 5.457], [6.822, 7.125, 4.26], [2.216, 6.126, 6.515], [6.6, 4.229, 0.693], [7.464, 4.365, 9.156], [9.175, 10.529, 10.705], [4.41, 8.062, 6.807], [10.198, 1.651, 7.405], [4.141, 3.231, 4.696], [6.288, 10.673, 9.995], [10.295, 2.53, 10.002], [6.696, 6.737, 1.579], [8.911, 5.131, 0.433], [1.319, 8.599, 7.623], [6.342, 4.717, 3.292], [2.296, 6.689, 4.004], [2.141, 3.658, 6.246], [5.029, 3.695, 7.005], [10.814, 6.555, 5.138], [2.794, 1.668, 8.418], [10.0, 4.35, 6.432], [5.416, 1.634, 1.757], [8.762, 0.518, 5.281], [0.865, 10.672, 2.904], [5.276, 1.174, 7.611], [10.735, 9.521, 5.58], [2.58, 7.276, 9.754], [5.241, 2.554, 9.839], [3.562, 7.288, 1.613], [4.577, 8.212, 3.749], [8.915, 10.123, 8.064], [9.196, 8.15, 1.289], [6.513, 9.209, 6.165], [5.785, 8.073, 10.268], [9.235, 0.068, 2.481], [8.48, 3.897, 4.386], [8.396, 7.418, 6.486], [0.055, 8.495, 10.349], [4.093, 4.895, 1.964], [3.681, 9.621, 9.099], [0.713, 0.25, 9.483], [7.427, 2.628, 6.467], [10.701, 1.811, 4.368], [7.996, 1.772, 9.194], [2.728, 2.037, 2.8], [6.048, 6.562, 8.237], [8.212, 7.399, 9.899], [0.598, 8.138, 2.708], [10.574, 6.137, 8.68], [1.648, 4.414, 3.663], [0.85, 1.725, 1.109], [7.019, 9.678, 1.729], [8.803, 9.13, 4.169], [2.575, 9.197, 4.878], [6.473, 2.125, 3.991], [9.09, 6.264, 3.228], [1.482, 4.049, 8.938], [8.207, 2.49, 1.633], [2.782, 3.663, 0.236], [0.853, 6.039, 0.956], [4.707, 5.714, 5.021], [1.849, 9.626, 0.841], [4.623, 5.698, 10.169], [7.148, 5.247, 6.176], [3.225, 1.078, 0.034], [5.864, 10.653, 3.919], [10.313, 4.195, 2.466]], "Ta": [[9.715, 0.728, 8.994], [2.915, 4.997, 5.039], [2.348, 0.513, 1.583], [10.196, 10.674, 4.153]]}}, "structure_relaxed_by_dft": {"cubic_cell_side_angstrom": 10.836, "positions_angstrom": {"Hf": [[2.662, 8.552, 2.842], [8.097, 4.506, 2.366], [1.326, 7.983, 5.778], [6.441, 2.895, 8.178], [8.904, 5.779, 5.323], [2.86, 5.779, 0.375], [4.513, 1.424, 3.69], [8.471, 3.203, 10.552], [3.626, 2.229, 6.717], [8.457, 9.391, 6.246], [1.579, 2.366, 9.921], [7.825, 8.033, 2.798], [4.409, 7.61, 8.899], [7.433, 9.221, 10.616], [10.516, 9.601, 1.196], [9.272, 2.488, 5.821], [0.391, 6.083, 3.003], [1.69, 9.18, 9.394], [4.783, 3.303, 0.784], [5.142, 6.39, 2.898], [0.757, 5.001, 7.445], [6.676, 6.012, 10.245], [10.032, 6.669, 10.442], [4.613, 0.563, 9.347], [0.738, 2.776, 2.856], [6.19, 7.05, 6.299], [4.641, 9.556, 5.222], [6.199, 3.807, 5.105], [7.188, 0.765, 2.571]], "O": [[3.589, 10.47, 2.729], [3.783, 0.643, 5.442], [6.809, 7.107, 4.247], [2.223, 6.129, 6.51], [6.595, 4.215, 0.693], [7.451, 4.362, 9.144], [9.159, 10.51, 10.692], [4.395, 8.06, 6.795], [10.177, 1.639, 7.391], [4.127, 3.233, 4.695], [6.293, 10.649, 9.959], [10.273, 2.512, 9.998], [6.703, 6.708, 1.576], [8.908, 5.118, 0.431], [1.332, 8.597, 7.61], [6.326, 4.708, 3.292], [2.29, 6.68, 3.991], [2.128, 3.655, 6.242], [5.001, 3.703, 7.001], [10.806, 6.527, 5.146], [2.788, 1.651, 8.405], [9.962, 4.34, 6.445], [5.409, 1.63, 1.755], [8.74, 0.52, 5.272], [0.874, 10.663, 2.899], [5.27, 1.179, 7.582], [10.708, 9.493, 5.577], [2.568, 7.256, 9.742], [5.242, 2.543, 9.821], [3.562, 7.267, 1.603], [4.575, 8.196, 3.733], [8.885, 10.091, 8.062], [9.172, 8.131, 1.271], [6.492, 9.198, 6.138], [5.772, 8.052, 10.269], [9.234, 0.071, 2.469], [8.461, 3.891, 4.379], [8.379, 7.415, 6.449], [0.066, 8.484, 10.347], [4.084, 4.88, 1.961], [3.685, 9.595, 9.103], [0.714, 0.246, 9.481], [7.414, 2.625, 6.454], [10.697, 1.813, 4.37], [7.973, 1.77, 9.184], [2.729, 2.047, 2.796], [6.047, 6.566, 8.225], [8.202, 7.38, 9.873], [0.59, 8.13, 2.702], [10.58, 6.156, 8.659], [1.639, 4.403, 3.661], [0.863, 1.722, 1.1], [7.017, 9.663, 1.724], [8.792, 9.128, 4.154], [2.568, 9.184, 4.854], [6.462, 2.114, 3.995], [9.08, 6.263, 3.232], [1.449, 4.024, 8.91], [8.191, 2.485, 1.647], [2.776, 3.658, 0.218], [0.849, 6.03, 0.961], [4.699, 5.718, 5.017], [1.87, 9.599, 0.855], [4.618, 5.672, 10.148], [7.13, 5.239, 6.172], [3.237, 1.078, 0.022], [5.856, 10.634, 3.907], [10.294, 4.192, 2.472]], "Ta": [[9.682, 0.722, 8.988], [2.911, 4.993, 5.032], [2.359, 0.513, 1.574], [10.188, 10.659, 4.15]]}}, "run_times": ["melt and quench on the learned potential PET-MAD-S 1.6 (with VASP's single points, to correct its pressure), 6 runs (97 to 101 atoms): 5,211 to 7,872 s each on 4 vCPUs (AMD EPYC, Intel Xeon).", "r²SCAN+rVV10 relaxation in VASP, 6 runs (97 to 101 atoms): 341 to 1,089 s each on 16 vCPUs (AMD EPYC, Intel Xeon).", "r²SCAN response to a field in VASP, 4 runs (97 to 101 atoms): 1,085 to 1,939 s each on 16 vCPUs (AMD EPYC, Intel Xeon).", "r²SCAN+rVV10 force constants in VASP, 4 runs (97 to 101 atoms): 641 to 941 s each on 16 vCPUs (AMD EPYC).", "r²SCAN+rVV10 elastic constants in VASP, 6 runs (97 to 101 atoms): 815 to 1,327 s each on 16 vCPUs (AMD EPYC).", "HSE06 levels in VASP, 4 runs (97 to 101 atoms): 219 to 303 s each on 16 vCPUs (AMD EPYC, Intel Xeon).", "r²SCAN optical spectrum in VASP, 4 runs (97 to 101 atoms): 448 to 874 s each on 16 vCPUs (AMD EPYC, Intel Xeon)."]}